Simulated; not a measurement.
{"material": "amorphous C₄₂Si₃₅H₂₃ at 2.383 g/cm³", "nominal_atomic_percent": {"C": 42.0, "H": 23.0, "Si": 35.0}, "how_its_cells_were_made": "Learned potentials (NEPs) cooled 6 melts of about 122 atoms (starting temperature 3800 to 3900 K) at 8.2 to 33 K/ps, at the stated density. Of several coolings of each, the amorphous one of lowest energy was annealed by the learned potential PET-MAD. The amorphous ones were 6 from the NEP fitted to PBEsol. VASP, in r²SCAN+rVV10 without spin, then relaxed each glass's atoms at 0 K. Springs hindered gas molecules from forming while it was hot. The density is an input. So fast a quench leaves far more dangling bonds than a real film has, and the composition may really crystallise or unmix.", "cell": "Number 3 of 6. One cell's values scatter about the glass's.", "atoms_in_the_cell": {"C": 51, "H": 28, "Si": 42}, "structure": {"method": "A learned potential's quench, last relaxed in r²SCAN+rVV10 by our DFT code.", "cubic_cell_side_angstrom": 10.825, "positions_angstrom": {"C": [[3.76, 6.32, 6.43], [3.52, 10.43, 1.26], [3.24, 7.3, 9.84], [1.26, 7.61, 1.39], [9.11, 9.85, 9.24], [0.59, 10.69, 1.78], [0.19, 2.44, 0.88], [5.49, 4.07, 2.85], [1.77, 8.15, 5.15], [8.66, 1.38, 7.02], [5.07, 0.99, 3.56], [8.02, 9.55, 6.41], [5.48, 7.99, 7.73], [8.12, 6.96, 8.4], [4.81, 8.83, 4.85], [5.36, 0.4, 6.53], [1.55, 2.15, 0.09], [1.17, 5.01, 5.77], [9.07, 4.56, 6.52], [3.11, 9.86, 2.63], [2.97, 1.29, 8.29], [3.19, 9.28, 7.43], [2.27, 2.31, 3.01], [4.58, 2.22, 0.55], [8.4, 9.33, 3.85], [10.36, 1.33, 4.33], [9.88, 7.38, 6.02], [6.96, 6.52, 5.48], [3.9, 3.19, 5.63], [6.1, 4.87, 7.6], [6.37, 4.72, 10.64], [7.77, 10.23, 4.99], [4.99, 10.44, 9.53], [0.68, 8.92, 4.26], [2.57, 0.31, 5.3], [2.91, 4.33, 8.55], [1.84, 9.81, 9.91], [0.5, 3.02, 7.87], [8.63, 7.79, 0.53], [0.11, 7.18, 9.34], [5.43, 5.81, 10.13], [9.71, 6.2, 3.68], [6.08, 2.2, 8.66], [3.07, 4.81, 0.95], [6.94, 2.79, 5.37], [7.62, 2.56, 1.37], [8.67, 3.85, 9.04], [0.1, 6.03, 8.58], [0.33, 10.26, 7.01], [2.68, 5.45, 3.57], [4.8, 7.07, 2.08]], "H": [[8.75, 6.78, 0.91], [8.13, 10.18, 9.61], [0.16, 7.45, 1.41], [8.66, 5.92, 3.5], [0.47, 5.06, 1.77], [8.37, 3.34, 1.56], [7.33, 5.14, 0.15], [5.95, 10.25, 10.02], [10.8, 3.51, 0.91], [7.93, 1.99, 0.49], [8.82, 9.97, 3.06], [10.25, 5.85, 2.81], [7.58, 8.08, 0.63], [5.7, 8.48, 0.01], [0.89, 2.56, 6.94], [7.2, 6.77, 4.44], [10.17, 1.95, 0.38], [10.41, 10.55, 1.37], [5.72, 9.4, 2.43], [6.33, 0.17, 1.15], [7.2, 9.83, 7.08], [9.86, 10.33, 9.89], [6.37, 4.66, 3.15], [7.61, 8.75, 3.35], [5.9, 7.02, 2.2], [9.2, 8.47, 1.17], [9.03, 3.62, 10.05], [7.62, 1.89, 2.24]], "Si": [[4.24, 4.55, 7.07], [1.54, 7.96, 10.32], [1.37, 9.19, 2.53], [4.16, 5.34, 2.46], [1.24, 4.76, 7.68], [6.29, 6.52, 8.52], [5.32, 7.36, 5.94], [9.31, 10.52, 7.49], [5.83, 10.51, 4.86], [4.68, 1.47, 9.48], [10.22, 5.56, 5.45], [3.66, 1.42, 6.49], [9.79, 8.03, 4.24], [0.46, 1.59, 2.68], [1.76, 0.28, 0.42], [1.74, 5.78, 1.91], [9.16, 5.43, 8.2], [3.14, 9.35, 5.6], [4.97, 9.82, 7.78], [2.9, 2.91, 1.18], [5.96, 3.41, 1.11], [1.93, 2.63, 9.02], [6.79, 3.78, 9.02], [0.66, 0.13, 5.21], [8.63, 1.32, 5.13], [3.57, 5.35, 10.0], [5.04, 0.73, 1.62], [6.7, 1.68, 7.04], [3.68, 7.58, 7.94], [9.18, 7.98, 9.56], [7.25, 4.63, 6.09], [1.96, 10.44, 8.16], [8.17, 7.65, 6.6], [5.38, 2.77, 4.31], [2.38, 3.77, 4.49], [0.39, 8.54, 6.31], [9.48, 2.98, 7.59], [4.85, 7.29, 0.22], [3.2, 0.72, 3.64], [3.64, 9.62, 10.43], [4.55, 8.7, 3.03], [2.35, 6.35, 5.19]]}}, "density": {"method": "It's an input.", "g_per_cm3": 2.38}, "pressure": {"method": "The static pressure at that density, in r²SCAN+rVV10 by our DFT code.", "known_error": "It was within 1.5 GPa of VASP's in 19 films. It depends on the quench, and isn't a prediction of a deposited film's stress.", "gpa": -5.5}, "thermal_conductivity": {"method": "Calculated by the harmonic theory of Allen and Feldman, in r²SCAN+rVV10 without spin, by our plane-wave PAW DFT code. That relaxed the cell's atoms again at its volume, to 0.003 eV/Å, and found its force constants by perturbation theory, at 500 eV and the k-point (¼, ¼, ¼). They were interpolated to 4×4×4 wavevectors, with the long-ranged forces of the Born charges. A mode's diffusivity sums its couplings to the others by the heat flux, and we gave that sum's delta function a Gaussian's standard deviation of 1.8 meV, which is four spacings of the lower half of the modes. The modes have Bose–Einstein statistics, and the structure is frozen at every temperature. Anharmonicity, the long free paths of sound waves, any electrons' heat and a film's interfaces are left out.", "known_error": "It failed its check, and can read far too low. For 17 films of silicon nitride, silicon and carbon at room temperature, it gave a median 0.7 of the measured value, and 0.4 to 1.0 for eight in ten. It told them apart no better than one constant does. Hydrogenated silicon came out at a third of the measured value, and a bulk diamond-like carbon at under a tenth. Three carbon films read 0.8 to 1.5 at room temperature, and 0.4 to 0.9 at 100 K.", "cautions": ["Some of these results are doubtful; see the notes after them."], "at_300_k_w_per_m_k": 1.08, "along_x_y_and_z_at_300_k_w_per_m_k": [0.958, 1.21, 1.06], "by_temperature_w_per_m_k": {"100 K": 0.412, "150 K": 0.664, "200 K": 0.849, "250 K": 0.981, "300 K": 1.08, "400 K": 1.2, "500 K": 1.26, "600 K": 1.31}, "notes_on_the_results": {"cautions": ["In this cell, halving or doubling the Gaussian changes the value at 100 K by 20%."]}}, "dielectric_response": {"method": "Perturbation theory in r²SCAN+rVV10 by our DFT code, on a shifted 2×2×2 mesh, with the ions' part from the harmonic modes at Γ. One soft mode can dominate that part in a cell.", "known_error": "These weren't checked against measurements, and defect levels in a quenched cell's gap can inflate them. In 16 cells the electronic constant was a median 7% above that of a method in VASP, and the static one 11%.", "electronic_dielectric_constant": 5.97, "static_dielectric_constant": 9.0, "mean_born_charges_e": {"C": -2.02, "H": -0.07, "Si": 2.5}}, "run_times": ["r²SCAN+rVV10 relaxation, perturbation theory with a field and Allen–Feldman sums in our DFT code (121 atoms): 640 s on 16 vCPUs (AMD EPYC)."]}